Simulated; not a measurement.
{"formula": "PdRh2S4", "space_group": "Fd-3m", "property": "electric field gradients and quadrupole couplings", "method": {"name": "r²SCAN", "program": "dft", "known_error": "In our tests on 74 crystals, 83 quadrupole couplings of various elements lay typically 10% from the measured ones, and within 25% four times in five, though small ones can be far off."}, "notes": ["The gradients are for atoms at rest. Vzz is the tensor's principal value of largest size. A coupling is the size of eQVzz/h, for the isotope's tabulated quadrupole moment Q (Stone, IAEA, INDC(NDS)-0833, 2021)."], "caution": "Some of these results are doubtful; see the notes after them.", "values": {"sites": {"Pd": {"Vzz_1e21_V_per_m2": 0.0}, "Rh": {"Vzz_1e21_V_per_m2": -4.25, "asymmetry": 0.0}, "S": {"Vzz_1e21_V_per_m2": 1.7, "asymmetry": 0.0, "Vzz_axis": "along ⟨111⟩ (towards a neighbouring Pd)", "isotope": "33S", "quadrupole_coupling_size_MHz": 2.86, "highest_NQR_line_MHz": 1.43}}}, "structure": {"origin_choice": 2, "cell": {"a": 9.906}, "sites": [["Pd", "8a", 0.125, 0.125, 0.125], ["Rh", "16d", 0.5, 0.5, 0.5], ["S", "32e", 0.2614, 0.2614, 0.2614]], "relaxed_in": "r²SCAN", "starting_structure": "a calculated one, made by putting other elements into a structure from the Materials Project or the Crystallography Open Database and relaxing it with the learned potential PET-OMat"}, "ground_state": {"method": "r²SCAN", "program": "dft", "energy_above_hull_meV_per_atom": 46, "magnetic_order": "none"}, "notes_on_the_results": {"notes": ["Among the atoms of S, Vzz lies along 4 different directions.", "By Löwdin's projections, S's p orbital along the axis of Vzz holds 1.46 electrons, and the two across it 1.47 each on average. These counts move charge from anions to cations, so they compare only between sites with like neighbours, and to about 0.03 electron. In our tests an imbalance of under 0.2 electron followed the gradient poorly.", "At Rh, a coarser mesh of k-points may change the gradient by up to a quarter, or by 0.04 × 10²¹ V/m² where it is small."]}, "run_times": {"this_property": ["r²SCAN single point with electric field gradients, 2 runs (14 atoms): 8 s (7×7×7 k-mesh) and 12 s (9×9×9 k-mesh) on 4 vCPUs (AMD EPYC).", "r²SCAN single point (14 atoms, 7×7×7 k-mesh): 13 s on 4 vCPUs (AMD EPYC).", "Together these used 2.2 vCPU-minutes."]}}